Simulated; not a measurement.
{"formula": "LaCu11Ga", "space_group": "C2/m", "property": "orbital make-up of the electronic states", "method": {"name": "r²SCAN, with Löwdin's projections of the states", "program": "our DFT code", "known_error": "In our tests on 61 crystals, our DFT code and VASP agreed within 0.05 eV on a centre and 1 point on a share nine times in ten, but another choice of orbitals often changes a share by 10 to 60% of itself, and typically moves a centre by 0.1 eV, or by 0.3 for an early metal's d and 0.7 for a metal's p."}, "notes": ["Our DFT code projects the states on free atoms' orbitals, made orthogonal by Löwdin's method, and our own script averages over energy, so counts and shares are approximate.", "A shell's centre is the mean energy of the middle 80% of its filled states, over all its element's atoms, and its marks are the means around their 10% and 90% points. Its count includes its share of the bonds, so a formally empty shell has one too.", "Energies are from the Fermi level, and states are counted down to −12 eV, or −17 for La 5d, Ga 4s and Ga 4p. A shell may have gaps between its marks, so its centre is a mean and needn't be a level. Weight in a distant band can pull a mark far out, and the centre too.", "Densities of states are of both spins, and are converged to about 5%, except beside narrow peaks and in dips. Those at the Fermi level are averaged over about 0.1 eV, so beside a steep edge they take in its tail.", "The d shell of La is wide enough to take in part of the neighbours' states, so its weight in the filled states and at the Fermi level can be too high.", "The f shell of La is empty in the free atom, so its count is mixed in from other states, and its weight in the filled states and at the Fermi level depends much on the projection."], "caution": "Some of these results are doubtful; see the notes after them.", "values": {"filled_shells": {"La 5d": {"electrons_per_atom": 2.5, "centre_eV": -2.96, "lower_mark_eV": -6.1, "upper_mark_eV": -0.4}, "La 4f": {"electrons_per_atom": 0.2, "centre_eV": -2.34, "lower_mark_eV": -4.6, "upper_mark_eV": -0.3}, "Cu 3d": {"electrons_per_atom": 9.8, "centre_eV": -3.17, "lower_mark_eV": -4.5, "upper_mark_eV": -2.1}, "Ga 4s": {"electrons_per_atom": 1.3, "centre_eV": -7.35, "lower_mark_eV": -9.4, "upper_mark_eV": -1.8}, "Ga 4p": {"electrons_per_atom": 2.9, "centre_eV": -3.59, "lower_mark_eV": -6.6, "upper_mark_eV": -0.5}}, "states_at_the_fermi_level_per_eV_per_atom": 0.33, "mean_states_per_eV_per_atom_in_ranges_from_the_fermi_level": {"−1.5 to 0 eV": 0.37, "−0.3 to 0 eV": 0.33, "0 to 0.3 eV": 0.35, "0 to 1.5 eV": 0.39}, "shares_at_the_fermi_level_percent": {"Cu 3d": 24, "La 5d": 19, "Ga 4p": 11, "Ga 4s": 2, "La 4f": 1, "the rest": 43}, "states_at_the_fermi_level_per_eV_per_atom_of_its_element": {"La 5d": 0.8, "La 4f": 0.062, "Cu 3d": 0.093, "Ga 4s": 0.076, "Ga 4p": 0.46}}, "structure": {"cell": {"a": 4.821, "b": 11.917, "c": 6.573, "beta": 110.44}, "sites": [["La", "2a", 0, 0, 0], ["Cu", "2c", 0, 0, 0.5], ["Cu", "4e", 0.25, 0.25, 0], ["Cu", "8j", 0.1121, 0.3827, 0.2318], ["Cu", "8j", 0.1631, 0.1809, 0.3545], ["Ga", "2d", 0, 0.5, 0.5]], "relaxed_in": "r²SCAN", "starting_structure": "a calculated one from the Alexandria database"}, "ground_state": {"method": "r²SCAN", "program": "our DFT code", "energy_above_hull_meV_per_atom": 41, "magnetic_order": "none"}, "notes_on_the_results": {"notes": ["Within 1.5 eV of the Fermi level the density of states, per eV and atom and averaged over about 0.1 eV, is highest (0.46) at +0.55 eV. Within 1.5 eV of the Fermi level it is lowest (0.30) at the upper end of that range.", "The rest of the states lies in shells that aren't named, such as most elements' outer s, or in no orbital, as between the atoms. At the Fermi level it is so large that the named shells are a poor description. Most metals' empty p shells aren't projected on, so their neighbours' counts and shares take in part of that weight."]}, "run_times": {"this_property": ["Our DFT code, r²SCAN single point with density of states (13 atoms, 486 k-points, 2,816-point k-mesh for the density of states): 2.6 min on 16 vCPUs (Intel Xeon)."]}}